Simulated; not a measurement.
{"formula": "Al2SiS", "space_group": "I-42d", "property": "relaxed structure and formation energy", "method": {"name": "r²SCAN", "program": "dft", "known_error": "On compounds other than oxides and halides in our tests, it missed measured formation enthalpies by 0.06 eV per atom and volumes by 1.6% on average. Its competing phases and elements may have used one too. Put on one zero, their energies agreed within 0.13 meV per atom in nine of ten, but about one magnetic run in fifty ended in another state."}, "notes": ["A learned potential took the relaxation's first steps, and DFT finished it. No distortion of lower symmetry was looked for, except any that an order of spins or orbitals brings, so the crystal may be unstable against one.", "The hull is built from a list of measured and predicted phases of these elements, in the same method. Most of those were relaxed by a learned potential and then loosely by DFT, which in a few left the potential's cell as it was.", "The formation energy is relative to fcc Al, diamond Si and orthorhombic S₈.", "Our list of phases has no other structure of this formula, so none was compared.", "The gap in r²SCAN is typically 20 to 30% too narrow, by our tests."], "values": {"formation_energy_eV_per_atom": -0.441, "energy_above_hull_meV_per_atom": 77, "cohesive_energy_eV_per_atom": 4.14, "band_gap_eV": 1.42, "gap_is_direct": false, "least_direct_gap_eV": 1.81, "density_g_per_cm3": 2.19, "volume_Å3_per_atom": 21.65, "magnetic_order": "none", "dimensions_of_bonding": 3, "is_polar": false, "nearest_neighbours_Å": {"Al–Si": 2.4, "Al–S": 2.42}, "neighbours": {"Al": "2 Si at 2.40 Å and 2 S at 2.42 Å", "Si": "4 Al at 2.40 Å [tetrahedron]", "S": "4 Al at 2.42 Å [SAl₄ tetrahedron]"}, "shortest_distances_of_other_pairs_Å": {"Al–Al": 3.9, "Si–Si": 3.95}, "lowest_mixture_of_other_formulas": [{"formula": "Al2S3", "space_group": "I4_1/amd", "share_of_atoms": 0.417, "formation_energy_eV_per_atom": -1.244, "structure_is_from": "the Materials Project"}, {"formula": "Al", "share_of_atoms": 0.333}, {"formula": "Si", "share_of_atoms": 0.25}], "energy_above_that_mixture_meV_per_atom": 77}, "structure": {"cell": {"a": 5.545, "c": 11.265}, "sites": [["Al", "8d", 0.2469, 0.25, 0.125], ["Si", "4a", 0, 0, 0], ["S", "4b", 0, 0, 0.5]], "relaxed_in": "r²SCAN", "before_relaxation": {"source": "a calculated one from the Alexandria database", "space_group": "I-42d", "cell": {"a": 5.578, "c": 11.325}, "sites": [["Al", "8d", 0.2466, 0.25, 0.125], ["Si", "4a", 0, 0, 0], ["S", "4b", 0, 0, 0.5]]}}, "notes_on_the_results": {"notes": ["No moments survive from a start with parallel spins.", "The band gap is indirect, from a point near k = (0.34, 0.34, 0) to a point near k = (0, 0, 0.91). The least direct gap lies at Γ. Here k is in the reciprocal axes of the conventional cell."]}, "run_times": {"relaxation_and_ground_state": ["The learned potential PET-MAD, first guess at the structure, which DFT may not use (8 atoms): 16 s on 4 vCPUs (Intel Xeon).", "r²SCAN single point, 2 runs (8 atoms): 7 s (75 k-points, spin-polarised) and 11 s (245 k-points) on 4 vCPUs (Intel Xeon).", "r²SCAN relaxation (8 atoms, 75 k-points, 5 steps): 7 s on 4 vCPUs (Intel Xeon 6975P-C).", "r²SCAN single point with band energies, 5 runs (8 atoms, 75 k-points): from 3 s (bands at 5 k-points) to 10 s (bands at 40 k-points) on 4 vCPUs, summing to 27 s.", "Together these used 4.5 vCPU-minutes."]}}